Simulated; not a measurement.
{"formula": "BaSrCa2Ag4", "space_group": "R-3m", "property": "orbital make-up of the electronic states", "method": {"name": "r²SCAN, with Löwdin's projections of the states", "program": "our DFT code", "known_error": "In our tests on 61 crystals, our DFT code and VASP agreed within 0.05 eV on a centre and 1 point on a share nine times in ten, but another choice of orbitals often changes a share by 10 to 60% of itself, and typically moves a centre by 0.1 eV, or by 0.3 for an early metal's d and 0.7 for a metal's p."}, "notes": ["Our DFT code projects the states on free atoms' orbitals, made orthogonal by Löwdin's method, and our own script averages over energy, so counts and shares are approximate.", "A shell's centre is the mean energy of the middle 80% of its filled states, over all its element's atoms, and its marks are the means around their 10% and 90% points. Its count includes its share of the bonds, so a formally empty shell has one too.", "Energies are from the Fermi level, and states are counted down to −12 eV, or −17 for Ba 5p. A shell may have gaps between its marks, so its centre is a mean and needn't be a level. Weight in a distant band can pull a mark far out, and the centre too.", "Densities of states are of both spins, and are converged to about 5%, except beside narrow peaks and in dips. Those at the Fermi level are averaged over about 0.1 eV, so beside a steep edge they take in its tail.", "The rest of the states lies in shells that aren't named, such as most elements' outer s, or in no orbital, as between the atoms. Most metals' empty p shells aren't projected on, so their neighbours' counts and shares take in part of that weight.", "The empty d shells of Ba, Sr and Ca are projected on for the shares, and not for the counts.", "The d shells of Ba, Sr and Ca are wide enough to take in part of the neighbours' states, so their weight at the Fermi level can be too high.", "These states are calculated without spin–orbit coupling, which would split Ba 5p."], "values": {"filled_shells": {"Ba 5p": {"electrons_per_atom": 6.0, "centre_eV": -13.94, "lower_mark_eV": -14.0, "upper_mark_eV": -13.9}, "Ag 4d": {"electrons_per_atom": 9.9, "centre_eV": -4.92, "lower_mark_eV": -5.1, "upper_mark_eV": -4.7}}, "states_at_the_fermi_level_per_eV_per_atom": 0.78, "mean_states_per_eV_per_atom_in_ranges_from_the_fermi_level": {"−1.5 to 0 eV": 0.35, "−0.3 to 0 eV": 0.7, "0 to 0.3 eV": 0.73, "0 to 1.5 eV": 0.67}, "shares_at_the_fermi_level_percent": {"Ba 5d": 25, "Ca 3d": 21, "Sr 4d": 18, "Ag 4d": 2, "the rest": 34}, "states_at_the_fermi_level_per_eV_per_atom_of_its_element": {"Ba 5d": 1.54, "Sr 4d": 1.1, "Ca 3d": 0.65, "Ag 4d": 0.035}}, "structure": {"cell": {"a": 5.449, "c": 26.725}, "sites": [["Ba", "3a", 0, 0, 0], ["Sr", "3b", 0, 0, 0.5], ["Ca", "6c", 0, 0, 0.2482], ["Ag", "6c", 0, 0, 0.1275], ["Ag", "6c", 0, 0, 0.3786]], "relaxed_in": "r²SCAN", "starting_structure": "a calculated one from the Alexandria database"}, "ground_state": {"method": "r²SCAN", "program": "our DFT code", "energy_above_hull_meV_per_atom": 73, "magnetic_order": "none"}, "notes_on_the_results": {"notes": ["Within 1.5 eV of the Fermi level the density of states, per eV and atom and averaged over about 0.1 eV, is highest (0.78) at +0.05 eV. Within 1.5 eV of the Fermi level it is lowest (0.18) at −1.40 eV."]}, "run_times": {"this_property": ["Our DFT code, r²SCAN single point with density of states, 2 runs (8 atoms, 8×8×8 k-mesh, 14×14×14 k-mesh for the density of states): 32 to 47 s each on 16 vCPUs (Intel Xeon).", "Of these, the runs added for the analysis of the shells (methods run: r²SCAN) used 8.5 vCPU-minutes.", "Of these, the runs added for the analysis of the Fermi level (methods run: r²SCAN) used 13 vCPU-minutes.", "A calculation may also rest on runs that weren't added for it."]}}